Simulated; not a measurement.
{"material": "amorphous Hf₁O₁.₇₁N₀.₁₉ on monolayer WSe₂", "family": "amorphous insulators on monolayer channels", "design": {"channel": "WSe2", "host": "Hf", "guest": null, "share": 0.3, "nitrogen": 0.1}, "what": "one periodic stack of amorphous Hf₁O₁.₇₁N₀.₁₉ and monolayer WSe₂, with two interfaces", "formula": "Hf41W12H8N8O74Se24", "method": "A stack is periodic, with one perfect trigonal prismatic sheet of 12 formula units between the two faces of a film of the insulator. The film was melted and quenched alone by the learned potential PET-MAD, with every mass set to 25 u, and four hydrogens on each face, which extra anions balance (two H₂O in an oxide). Restraints kept it within 21 Å, the anions apart, and each hydrogen on an anion near its face. That potential, with D3's dispersion, laid the sheet on the film and set the stack's height. Then r²SCAN+rVV10 relaxed its atoms for up to about eight steps at Γ, and r²SCAN at one other k-point lined up the sheet and the film's middle by the potentials at their atoms. The insulator's edges are medians over 6 cells of the glass alone, which PET-MAD quenched and r²SCAN relaxed. They are from PBE0 with 1/ε∞ of exact exchange, in one snapshot of PET-MAD's zero-point and 300 K vibrations. The sheet is cut from the 2H crystal, as r²SCAN+rVV10 relaxes that. Its edges are the free sheet's in HSE06, each moved as spin–orbit coupling moves r²SCAN's. The code is our DFT code, but for the crystal, the spin–orbit shifts and the glass's ε∞, which are VASP's.", "check_against_measurements": {"summary": "This method failed its check, against 20 barriers for holes by photoemission on MoS₂ and WS₂ of one or more layers. A change of insulator was 1.31 eV off (root mean square), where 0.5 was allowed and predicting no change gives 1.28. The values were 1.0 eV off, and the worst, one each of TiO₂ and ZnO, 2.5 eV. Three changes of channel on silica were 0.95 eV off, against 0.57. Six conduction edges by internal photoemission were from 0.4 eV too low to 1.4 eV too high. These figures are from before hydrogen was tethered to the anions in the melt. The channel's gap, which the barrier for electrons subtracts, is unchecked, as are the density, the permittivity and the bonds.", "properties": {}}, "caveats": ["The barriers rest on the dipoles of the film's faces, which the potential and the assumed amount of hydrogen set, and the standard errors leave that out. The potential feels no long-range field, and nothing keeps a film unpolarised. So a stack's barriers are for the film's middle, between faces whose own can differ by 2 eV. An insulator that is grown on a sheet may meet it quite differently, and its screening of the sheet's gap isn't included.", "A stack has a gap if r²SCAN gives it over 0.3 eV at its one k-point. The others are averaged in, and the mean is unsound if they are the majority.", "By our own rule, a cell is partly crystallised if its cations' strongest Bragg peak is over half a perfect crystal's. Glassy ones have 0.15 to 0.4 of it, and some lie between.", "The hybrid's gaps of these glasses can miss those of real films by about 2 eV either way. Silica's is 9.9 eV against a measured 8.9 (Afanas'ev and Stesmans, 2000).", "The quick quench leaves defects in some films, such as molecules of water, or silicon with under four anions."], "this_stack": {"electron_barrier_ev": 1.421, "hole_barrier_ev": 2.112, "r2scan_gap_at_one_k_point_ev": 2.266}, "mean_of_all_stacks": {"electron_barrier_ev": 1.568, "hole_barrier_ev": 1.964, "percent_with_a_gap": 100.0}, "partly_crystallised": false, "strongest_bragg_peak_of_the_cations": 0.29, "closest_pair_across_without_hydrogen": {"atoms": "Se–O", "angstrom": 2.87}, "hydrogens_on_no_anion": 0, "quench_ps": 14.1, "structure_from_learned_potential": {"lattice_angstrom": [[11.424, 0.0, 0.0], [-5.712, 9.894, 0.0], [0.0, 0.0, 23.892]], "sites_fractional": [["W", 0.1339, 0.6873, 0.0667], ["Se", 0.8009, 0.3549, 0.9966], ["Se", 0.7995, 0.3556, 0.1355], ["W", 0.3004, 0.0212, 0.066], ["Se", 0.9682, 0.6881, 0.9975], ["Se", 0.9665, 0.6869, 0.1361], ["W", 0.1355, 0.1879, 0.0665], ["Se", 0.8003, 0.8557, 0.9984], ["Se", 0.8008, 0.8545, 0.1367], ["W", 0.3004, 0.5216, 0.0667], ["Se", 0.9668, 0.1875, 0.9977], ["Se", 0.9681, 0.1891, 0.1354], ["W", 0.4661, 0.8544, 0.0673], ["Se", 0.1343, 0.5214, 0.9966], ["Se", 0.1336, 0.5211, 0.1365], ["W", 0.4675, 0.3553, 0.0662], ["Se", 0.1335, 0.0209, 0.9967], ["Se", 0.1355, 0.0215, 0.1356], ["W", 0.6337, 0.688, 0.0672], ["Se", 0.3007, 0.3552, 0.9968], ["Se", 0.3018, 0.3551, 0.1358], ["W", 0.7993, 0.0209, 0.0674], ["Se", 0.4677, 0.6886, 0.9976], ["Se", 0.467, 0.6881, 0.1368], ["W", 0.6335, 0.1885, 0.0661], ["Se", 0.3008, 0.8538, 0.9968], ["Se", 0.2981, 0.8547, 0.1365], ["W", 0.8001, 0.5211, 0.0663], ["Se", 0.4673, 0.1884, 0.9964], ["Se", 0.4663, 0.1882, 0.1353], ["W", 0.9679, 0.8551, 0.067], ["Se", 0.6341, 0.5222, 0.9971], ["Se", 0.6341, 0.5211, 0.1363], ["W", 0.9673, 0.3563, 0.0666], ["Se", 0.6334, 0.0204, 0.9974], ["Se", 0.6325, 0.0223, 0.1361], ["O", 0.2168, 0.1437, 0.3599], ["O", 0.5135, 0.5819, 0.5942], ["N", 0.1418, 0.3281, 0.2673], ["Hf", 0.0685, 0.5618, 0.36], ["Hf", 0.1614, 0.1502, 0.4437], ["Hf", 0.4461, 0.5935, 0.7784], ["N", 0.5626, 0.1478, 0.2698], ["O", 0.9261, 0.3604, 0.3594], ["Hf", 0.8851, 0.8762, 0.4442], ["Hf", 0.9049, 0.1273, 0.26], ["Hf", 0.1821, 0.5651, 0.736], ["O", 0.2725, 0.4414, 0.7464], ["O", 0.4813, 0.2048, 0.7744], ["Hf", 0.5999, 0.1584, 0.4196], ["Hf", 0.8755, 0.5543, 0.6275], ["Hf", 0.7309, 0.6565, 0.8194], ["O", 0.3969, 0.845, 0.259], ["O", 0.7436, 0.472, 0.279], ["O", 0.7626, 0.6323, 0.5939], ["O", 0.2452, 0.9956, 0.2804], ["O", 0.8067, 0.7153, 0.8935], ["O", 0.2952, 0.703, 0.6717], ["O", 0.413, 0.323, 0.2947], ["O", 0.1506, 0.6007, 0.442], ["O", 0.682, 0.7994, 0.4579], ["N", 0.2396, 0.3096, 0.5055], ["Hf", 0.5387, 0.2143, 0.6203], ["O", 0.9742, 0.3902, 0.5981], ["O", 0.5615, 0.8074, 0.5612], ["Hf", 0.6283, 0.6038, 0.6652], ["N", 0.0416, 0.7073, 0.5866], ["Hf", 0.7556, 0.3096, 0.3026], ["N", 0.4868, 0.9774, 0.4673], ["O", 0.2136, 0.7746, 0.3558], ["Hf", 0.6694, 0.7011, 0.5391], ["O", 0.3581, 0.1586, 0.4585], ["Hf", 0.4327, 0.3462, 0.4964], ["O", 0.4282, 0.2322, 0.5599], ["Hf", 0.8431, 0.267, 0.6634], ["O", 0.9975, 0.9148, 0.6447], ["O", 0.7427, 0.3413, 0.5997], ["Hf", 0.6297, 0.3664, 0.739], ["O", 0.1283, 0.2936, 0.401], ["N", 0.59, 0.3004, 0.3658], ["O", 0.6042, 0.5254, 0.4956], ["O", 0.0072, 0.0342, 0.241], ["O", 0.0185, 0.795, 0.2717], ["O", 0.845, 0.8989, 0.55], ["O", 0.6267, 0.1951, 0.6944], ["Hf", 0.4352, 0.035, 0.7341], ["Hf", 0.2841, 0.3813, 0.3349], ["Hf", 0.3563, 0.8148, 0.4166], ["O", 0.0601, 0.5588, 0.7947], ["O", 0.2122, 0.9614, 0.5786], ["N", 0.5192, 0.5405, 0.8556], ["Hf", 0.9347, 0.5983, 0.7576], ["Hf", 0.865, 0.0091, 0.6206], ["Hf", 0.7854, 0.5344, 0.452], ["O", 0.2349, 0.549, 0.5393], ["O", 0.686, 0.3277, 0.4758], ["O", 0.4391, 0.0136, 0.3665], ["O", 0.2106, 0.9092, 0.7251], ["Hf", 0.2075, 0.7934, 0.2735], ["Hf", 0.0443, 0.9359, 0.7263], ["O", 0.9204, 0.5178, 0.5096], ["O", 0.8311, 0.4181, 0.7059], ["O", 0.0549, 0.6427, 0.6876], ["Hf", 0.5607, 0.9619, 0.3022], ["Hf", 0.6666, 0.8846, 0.7266], ["O", 0.7328, 0.8226, 0.6586], ["O", 0.5083, 0.6824, 0.6982], ["O", 0.1468, 0.1319, 0.7332], ["O", 0.8082, 0.6194, 0.693], ["O", 0.3082, 0.7846, 0.5744], ["O", 0.8792, 0.9675, 0.7541], ["O", 0.4005, 0.6689, 0.4521], ["O", 0.5377, 0.0781, 0.5626], ["O", 0.948, 0.8725, 0.3705], ["O", 0.7581, 0.4935, 0.8025], ["O", 0.5366, 0.9436, 0.7483], ["Hf", 0.3777, 0.654, 0.6058], ["O", 0.6835, 0.6016, 0.3915], ["Hf", 0.1364, 0.66, 0.5217], ["O", 0.2354, 0.5225, 0.3625], ["O", 0.4801, 0.5595, 0.3236], ["O", 0.7821, 0.072, 0.6838], ["O", 0.7579, 0.1481, 0.4665], ["Hf", 0.155, 0.2871, 0.6917], ["Hf", 0.0655, 0.9824, 0.3078], ["O", 0.7118, 0.1314, 0.3598], ["Hf", 0.0114, 0.8618, 0.5613], ["Hf", 0.91, 0.1979, 0.4018], ["O", 0.3952, 0.0258, 0.6534], ["O", 0.2262, 0.8359, 0.4781], ["Hf", 0.5345, 0.6615, 0.3984], ["Hf", 0.3533, 0.0198, 0.5176], ["O", 0.5776, 0.5207, 0.7487], ["Hf", 0.2149, 0.8208, 0.6417], ["O", 0.9127, 0.5756, 0.3919], ["O", 0.0885, 0.5958, 0.2777], ["O", 0.6456, 0.7662, 0.7935], ["O", 0.3941, 0.4425, 0.4193], ["Hf", 0.6026, 0.4672, 0.3268], ["Hf", 0.409, 0.1491, 0.3194], ["Hf", 0.839, 0.3164, 0.5255], ["O", 0.2526, 0.4448, 0.6319], ["O", 0.9324, 0.7686, 0.7828], ["O", 0.9535, 0.0753, 0.45], ["Hf", 0.6259, 0.9869, 0.5243], ["O", 0.0139, 0.3378, 0.4902], ["O", 0.0807, 0.9693, 0.4861], ["O", 0.0209, 0.3445, 0.7106], ["O", 0.8567, 0.2717, 0.2475], ["O", 0.7143, 0.9783, 0.2605], ["N", 0.0461, 0.1817, 0.6215], ["O", 0.9338, 0.0984, 0.3386], ["O", 0.333, 0.6739, 0.7874], ["Hf", 0.2302, 0.4719, 0.4507], ["O", 0.8663, 0.7208, 0.4932], ["Hf", 0.1208, 0.3397, 0.5672], ["O", 0.5611, 0.3852, 0.6615], ["O", 0.7901, 0.1218, 0.5753], ["O", 0.5149, 0.8199, 0.3661], ["H", 0.1845, 0.3198, 0.231], ["H", 0.1229, 0.4059, 0.2609], ["H", 0.556, 0.142, 0.2272], ["H", 0.9365, 0.7102, 0.278], ["H", 0.9187, 0.0631, 0.7602], ["H", 0.9016, 0.7661, 0.9014], ["H", 0.4842, 0.4401, 0.8617], ["H", 0.5105, 0.5775, 0.8932]]}, "structure_after_r2scan": {"lattice_angstrom": [[11.424, 0.0, 0.0], [-5.712, 9.894, 0.0], [0.0, 0.0, 23.892]], "sites_fractional": [["W", 0.0582, 0.6179, 0.0687], ["Se", 0.7256, 0.2861, 0.9976], ["Se", 0.7259, 0.2863, 0.1371], ["W", 0.2255, 0.9522, 0.0675], ["Se", 0.8927, 0.6178, 0.9984], ["Se", 0.8913, 0.6185, 0.1386], ["W", 0.0598, 0.1177, 0.067], ["Se", 0.7229, 0.7849, 0.9991], ["Se", 0.7261, 0.7856, 0.139], ["W", 0.2251, 0.4523, 0.068], ["Se", 0.8911, 0.1182, 0.9982], ["Se", 0.894, 0.1204, 0.136], ["W", 0.3931, 0.786, 0.0692], ["Se", 0.0596, 0.4535, 0.9978], ["Se", 0.0587, 0.4518, 0.1385], ["W", 0.3934, 0.2857, 0.0674], ["Se", 0.0585, 0.9506, 0.9973], ["Se", 0.0589, 0.9512, 0.1368], ["W", 0.5584, 0.6186, 0.0692], ["Se", 0.2265, 0.2863, 0.9976], ["Se", 0.2261, 0.2839, 0.1365], ["W", 0.7239, 0.9512, 0.0685], ["Se", 0.3927, 0.6197, 0.999], ["Se", 0.3911, 0.6179, 0.1391], ["W", 0.559, 0.1185, 0.0675], ["Se", 0.2259, 0.7843, 0.9989], ["Se", 0.2246, 0.7863, 0.1385], ["W", 0.7253, 0.4524, 0.068], ["Se", 0.3926, 0.1187, 0.9975], ["Se", 0.3923, 0.1189, 0.1375], ["W", 0.8914, 0.7846, 0.0678], ["Se", 0.5596, 0.4536, 0.9983], ["Se", 0.5587, 0.4511, 0.1385], ["W", 0.8931, 0.2877, 0.0675], ["Se", 0.5582, 0.9508, 0.9982], ["Se", 0.5597, 0.9535, 0.1384], ["O", 0.2367, 0.1665, 0.359], ["O", 0.5343, 0.5983, 0.5932], ["N", 0.1572, 0.3475, 0.2694], ["Hf", 0.0873, 0.5797, 0.36], ["Hf", 0.1801, 0.1683, 0.4433], ["Hf", 0.4697, 0.6118, 0.7779], ["N", 0.5802, 0.1656, 0.2698], ["O", 0.9451, 0.3779, 0.3593], ["Hf", 0.9059, 0.8955, 0.4441], ["Hf", 0.9201, 0.1439, 0.2596], ["Hf", 0.2054, 0.5839, 0.7351], ["O", 0.2972, 0.4616, 0.7453], ["O", 0.5042, 0.2255, 0.7744], ["Hf", 0.6203, 0.1772, 0.4186], ["Hf", 0.899, 0.5705, 0.625], ["Hf", 0.7591, 0.6826, 0.8192], ["O", 0.4117, 0.8637, 0.2573], ["O", 0.7628, 0.4903, 0.2786], ["O", 0.7841, 0.6477, 0.5925], ["O", 0.2635, 0.013, 0.2815], ["O", 0.8413, 0.7594, 0.8893], ["O", 0.3176, 0.7219, 0.6711], ["O", 0.4337, 0.3432, 0.2945], ["O", 0.1672, 0.6168, 0.4424], ["O", 0.7023, 0.8205, 0.4584], ["N", 0.258, 0.3263, 0.5053], ["Hf", 0.5598, 0.2315, 0.6199], ["O", 0.9957, 0.4121, 0.5991], ["O", 0.5827, 0.8264, 0.5618], ["Hf", 0.6503, 0.6199, 0.664], ["N", 0.0654, 0.7287, 0.5867], ["Hf", 0.7756, 0.3282, 0.3015], ["N", 0.508, 0.996, 0.4671], ["O", 0.2329, 0.7917, 0.3553], ["Hf", 0.6919, 0.7203, 0.5391], ["O", 0.3778, 0.1779, 0.4582], ["Hf", 0.4523, 0.3647, 0.4965], ["O", 0.4495, 0.2505, 0.5596], ["Hf", 0.8662, 0.2851, 0.6635], ["O", 0.0197, 0.9372, 0.6437], ["O", 0.763, 0.3572, 0.5996], ["Hf", 0.6525, 0.3864, 0.7385], ["O", 0.1459, 0.3113, 0.4012], ["N", 0.6098, 0.3205, 0.3659], ["O", 0.6238, 0.5453, 0.4949], ["O", 0.0327, 0.0621, 0.2407], ["O", 0.0349, 0.8152, 0.2691], ["O", 0.867, 0.9184, 0.5495], ["O", 0.647, 0.2133, 0.6944], ["Hf", 0.4588, 0.056, 0.7337], ["Hf", 0.3034, 0.3993, 0.335], ["Hf", 0.3764, 0.8344, 0.4159], ["O", 0.0824, 0.577, 0.793], ["O", 0.2352, 0.9813, 0.5783], ["N", 0.5458, 0.5616, 0.855], ["Hf", 0.9563, 0.616, 0.7558], ["Hf", 0.8867, 0.0272, 0.6203], ["Hf", 0.8048, 0.5535, 0.453], ["O", 0.2561, 0.5679, 0.5397], ["O", 0.7074, 0.3468, 0.4757], ["O", 0.4579, 0.033, 0.3668], ["O", 0.2332, 0.9288, 0.7238], ["Hf", 0.2221, 0.8099, 0.2726], ["Hf", 0.0674, 0.9559, 0.7249], ["O", 0.9389, 0.5374, 0.5124], ["O", 0.8525, 0.4346, 0.7062], ["O", 0.077, 0.6597, 0.6864], ["Hf", 0.5751, 0.9787, 0.3008], ["Hf", 0.6855, 0.9011, 0.7244], ["O", 0.7548, 0.8389, 0.657], ["O", 0.5293, 0.7002, 0.6965], ["O", 0.1697, 0.1509, 0.7332], ["O", 0.8293, 0.6337, 0.691], ["O", 0.3314, 0.8049, 0.5738], ["O", 0.9007, 0.9872, 0.7499], ["O", 0.4185, 0.688, 0.4516], ["O", 0.5606, 0.0968, 0.5622], ["O", 0.974, 0.8946, 0.3714], ["O", 0.7804, 0.5162, 0.802], ["O", 0.5568, 0.961, 0.7468], ["Hf", 0.4006, 0.6734, 0.6057], ["O", 0.7043, 0.622, 0.3918], ["Hf", 0.1584, 0.6789, 0.5216], ["O", 0.2523, 0.5392, 0.363], ["O", 0.4983, 0.5787, 0.3245], ["O", 0.7981, 0.088, 0.6817], ["O", 0.7779, 0.1671, 0.4656], ["Hf", 0.1781, 0.306, 0.6921], ["Hf", 0.0855, 0.0032, 0.307], ["O", 0.7299, 0.1499, 0.3587], ["Hf", 0.0345, 0.8819, 0.5609], ["Hf", 0.9289, 0.2148, 0.4008], ["O", 0.4175, 0.0452, 0.6529], ["O", 0.2473, 0.8544, 0.4781], ["Hf", 0.5536, 0.6806, 0.3986], ["Hf", 0.3757, 0.0388, 0.5173], ["O", 0.6002, 0.5405, 0.7471], ["Hf", 0.2382, 0.8404, 0.6414], ["O", 0.9308, 0.5917, 0.3931], ["O", 0.1015, 0.6128, 0.278], ["O", 0.6687, 0.7863, 0.7916], ["O", 0.4132, 0.4613, 0.4199], ["Hf", 0.6236, 0.4874, 0.3267], ["Hf", 0.4279, 0.169, 0.3195], ["Hf", 0.8585, 0.3341, 0.5252], ["O", 0.274, 0.4632, 0.6318], ["O", 0.9546, 0.7878, 0.7789], ["O", 0.9727, 0.094, 0.45], ["Hf", 0.6479, 0.0049, 0.5232], ["O", 0.0347, 0.3584, 0.4912], ["O", 0.1005, 0.9883, 0.4859], ["O", 0.0426, 0.3612, 0.7113], ["O", 0.8752, 0.2898, 0.2462], ["O", 0.7293, 0.9954, 0.2596], ["N", 0.0662, 0.2016, 0.6225], ["O", 0.9481, 0.1115, 0.3384], ["O", 0.3564, 0.6919, 0.7865], ["Hf", 0.2481, 0.4895, 0.451], ["O", 0.8868, 0.7402, 0.4931], ["Hf", 0.1412, 0.3585, 0.5677], ["O", 0.5817, 0.4023, 0.6609], ["O", 0.8134, 0.1419, 0.5738], ["O", 0.5343, 0.8392, 0.3656], ["H", 0.1943, 0.3336, 0.2326], ["H", 0.1374, 0.4243, 0.2623], ["H", 0.5746, 0.1591, 0.2273], ["H", 0.9533, 0.729, 0.2744], ["H", 0.9383, 0.0805, 0.7604], ["H", 0.9247, 0.8022, 0.9097], ["H", 0.513, 0.4616, 0.8609], ["H", 0.5344, 0.5967, 0.8926]]}, "definitions": "The barrier for holes is the channel's valence edge less the insulator's, and that for electrons is the insulator's conduction edge less the channel's. By our own rule, the glass's valence edge passes over one filled level for every 20 anions, which in oxides usually puts it 0.2 to 0.7 eV under the highest, and with nitrogen can put it further. Its conduction edge passes over up to as many empty levels that are spread over fewer than ten atoms.", "run_times": ["r²SCAN and HSE06 on the channel in our DFT code, 2 runs (3 to 12 atoms): 24 to 45 s each on 16 vCPUs (AMD EPYC, Intel Xeon).", "melt, quench and vibrations of the glass with PET-MAD, 6 runs (99 atoms): 1,754 to 2,446 s each on 4 vCPUs (AMD EPYC).", "r²SCAN relaxation of the glass in our DFT code, 6 runs (99 atoms): 129 to 827 s each on 16 vCPUs (AMD EPYC, Intel Xeon).", "levels of the glass in our DFT code, once with HSE06 and twice with dielectric-dependent PBE0, 6 runs (99 atoms): 423 to 873 s each on 16 vCPUs (AMD EPYC, Intel Xeon).", "melt and quench of the film with PET-MAD, 16 runs (131 atoms): 1,026 to 1,591 s each on 4 vCPUs (AMD EPYC, Intel Xeon).", "relaxation of the sheet on the film with PET-MAD and D3, 16 runs (167 atoms): 331 to 886 s each on 4 vCPUs (AMD EPYC).", "r²SCAN+rVV10 relaxation of the stack in our DFT code, 16 runs (167 atoms): 111 to 296 s each on 16 vCPUs (AMD EPYC, Intel Xeon)."]}